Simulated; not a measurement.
{"formula": "Ba8AsN4", "space_group": "C2/m", "property": "electric field gradients and quadrupole couplings", "method": {"name": "r²SCAN+rVV10", "program": "dft", "known_error": "In our tests on 74 crystals, none a known magnet or with a U, 83 quadrupole couplings lay typically 10% from the measured ones, but small ones can be far off, and in four salts with nearly degenerate d orbitals Fe's Mössbauer splittings were mostly 1.6 to 3 times too large."}, "notes": ["The gradients are for atoms at rest. Vzz is the tensor's principal value of largest size. A coupling is the size of eQVzz/h, for the isotope's tabulated quadrupole moment Q (Stone, IAEA, INDC(NDS)-0833, 2021). A site's number counts its element's sites in the structure's order.", "The gradients are those of the magnetic state, whose order, uneven filling of the orbitals or slight distortion can give a site a gradient or an asymmetry that the structure's symmetry forbids. Where it makes a site's atoms differ, the largest is given. An NQR line leaves out the hyperfine field of that order, which would split it."], "caution": "The crystal's structure or ground state is in some doubt; see the notes after the results.", "structure": {"cell": {"a": 13.962, "b": 7.911, "c": 10.089, "beta": 129.91}, "sites": [["Ba", "4i", 0.0034, 0, 0.3232], ["Ba", "4i", 0.4889, 0, 0.3027], ["Ba", "8j", 0.2396, 0.2394, 0.304], ["As", "2a", 0, 0, 0], ["N", "4h", 0, 0.2676, 0.5], ["N", "4i", 0.2641, 0, 0.5212]], "relaxed_in": "r²SCAN+rVV10", "starting_structure": "a calculated one from the Alexandria database"}, "values": {"sites": {"Ba1": {"Vzz_1e21_V_per_m2": -11.7, "asymmetry": 0.33, "isotope": "137Ba", "quadrupole_coupling_size_MHz": 67.0, "highest_NQR_line_MHz": 34.1}, "Ba2": {"Vzz_1e21_V_per_m2": 2.1, "asymmetry": 0.65, "isotope": "137Ba", "quadrupole_coupling_size_MHz": 12.0, "highest_NQR_line_MHz": 6.41}, "Ba3": {"Vzz_1e21_V_per_m2": -12.7, "asymmetry": 0.24, "isotope": "137Ba", "quadrupole_coupling_size_MHz": 72.2, "highest_NQR_line_MHz": 36.4}, "As": {"Vzz_1e21_V_per_m2": -11.3, "asymmetry": 0.39, "Vzz_axis": "at 38° to its shortest bond (to Ba)", "isotope": "75As", "quadrupole_coupling_size_MHz": 85.2, "highest_NQR_line_MHz": 43.6}, "N1": {"Vzz_1e21_V_per_m2": 0.84, "asymmetry": 0.6, "isotope": "14N", "quadrupole_coupling_size_MHz": 0.416, "highest_NQR_line_MHz": 0.375}, "N2": {"Vzz_1e21_V_per_m2": 0.17, "asymmetry": 0.25, "isotope": "14N", "quadrupole_coupling_size_MHz": 0.085, "highest_NQR_line_MHz": 0.069}}}, "ground_state": {"method": "r²SCAN+rVV10", "program": "dft", "energy_above_hull_meV_per_atom": 60, "magnetic_order": "ferromagnetic", "kind_of_order_is_decided_in_this_method": false}, "notes_on_the_results": {"notes": ["By Löwdin's projections, As's p orbital along the axis of Vzz holds 1.34 electrons, and the two across it 1.33 each on average. These counts move charge from anions to cations, so they compare only between sites with like neighbours, and to about 0.03 electron. In our tests an imbalance of under 0.2 electron followed the gradient poorly.", "At Ba1, Ba2, Ba3, N1 and N2, a coarser mesh of k-points may change the gradient by up to a quarter, or by 0.04 × 10²¹ V/m² where it is small.", "The remaining notes are on the crystal's structure and ground state.", "The magnetic order is undecided, since no order with opposed spins was tried. DFT often gives a metal weak moments that the real one lacks, so this one's may not be real."]}, "run_times": {"this_property": ["r²SCAN+rVV10 single point with electric field gradients, 2 runs (13 atoms, spin-polarised): 2.6 min (448 k-points) and 8.7 min (245 k-points) on 16 vCPUs (AMD EPYC).", "r²SCAN+rVV10 single point (13 atoms, 245 k-points, spin-polarised): 8.5 min on 16 vCPUs (AMD EPYC).", "Together these used 5.3 vCPU-hours."]}}